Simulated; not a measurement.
{"formula": "AgAuCl6", "space_group": "C2/m", "property": "refractive index and optical absorption", "method": {"name": "r²SCAN+rVV10 by independent particles, moved to HSE06's gap, without excitons, local fields, phonons or spin–orbit coupling", "program": "dft", "known_error": "In our tests on 54 crystals with direct gaps over 1.2 eV, it missed the refractive index measured below the gap by 3% on average, while Abbe numbers were about a quarter too high, and absorption near the edge was often only half the measured."}, "notes": ["The onsets share the error of HSE06's gap. In our one test on a compound with trivalent Cu, Ag or Au, the mixed-valent AgO, HSE06's gap was a few tenths of an eV narrower than the measured one, though it often overstates other metals' gaps between d levels.", "Coordinates of k are in the reciprocal axes of the conventional cell.", "The remaining notes are on the crystal's structure and ground state.", "r²SCAN+rVV10 puts Cu's and Ag's filled d levels too high, so such a compound's gap is typically 1 to 2 eV too narrow, and can close."], "caution": "Some of these results are doubtful; see the notes after them.", "values": {"refractive_index_at_long_wavelengths": 2.23, "electronic_permittivity": 4.97, "refractive_index_at_589_nm": 2.63, "refractive_index_at_589_nm_by_polarisation": {"along b": 2.14, "perpendicular to the ab plane": 2.22, "along a": 3.35}, "birefringence_at_long_wavelengths": 0.543, "birefringence_at_589_nm": 1.212, "abbe_number": null, "onset_of_direct_absorption_at_1_per_μm_eV": 2.42, "onset_above_band_gap_eV": 0.63, "onset_of_direct_absorption_at_10_per_μm_eV": 2.46, "direct_absorption_at_589_nm_per_μm": 0.46, "efficiency_of_an_ideal_solar_cell_0.5_μm_thick_by_direct_absorption_percent": 14.6}, "structure": {"cell": {"a": 7.27, "b": 8.262, "c": 7.346, "beta": 103.59}, "sites": [["Ag", "2a", 0, 0, 0], ["Au", "2c", 0, 0, 0.5], ["Cl", "4i", 0.3511, 0, -0.034], ["Cl", "8j", 0.0529, 0.1952, 0.2957]], "relaxed_in": "r²SCAN+rVV10", "starting_structure": "a calculated one from the Alexandria database"}, "ground_state": {"method": "r²SCAN+rVV10", "program": "dft", "energy_above_hull_meV_per_atom": 54, "magnetic_order": "none"}, "notes_on_the_results": {"notes": ["Every transition is moved up by 0.97 eV, which makes the least direct gap 1.79 eV, as in HSE06. That is also its band gap.", "The transition across r²SCAN+rVV10's least direct gap, at the zone-boundary point k = (0, 1, 0), is forbidden or nearly so: its Kane energy 2|p|²/m is under 0.01 eV. The first transition at that point whose mean Kane energy is 1 eV or more lies 0.67 eV higher.", "Direct absorption that is under 1 per μm, but can still matter in a thick piece, begins at the least direct gap of 1.79 eV.", "Some polarisation reaches 1 per μm at 2.12 eV, and at 2.48 eV all of them do, a spread of 0.36 eV. The first polarisation lies at 34° from a and the last perpendicular to the ab plane, 58° apart.", "Up to 9 eV, the mean ε₂, smoothed by 0.1 eV, has 5 peaks, of which the lowest in energy and the most prominent are 7.3 at 2.6 eV, 4.7 at 3.7 eV, 4.9 at 4.3 eV and 4.5 at 8.7 eV.", "Light of 589 nm lies above the direct gap, so the index there is the real part of a complex one, which we haven't tested and which can change fast with the wavelength. The mean index rises by 0.9134 from 656 to 486 nm, for an Abbe number of 1.8, which doesn't count, since the crystal absorbs at or near those wavelengths.", "Sunlight (AM1.5G) offers 20.0 mA/cm² above the band gap of 1.79 eV, of which a film 500 nm thick on a mirror, with no reflection at its front, absorbs 10.8. With only the radiative loss of a perfect absorber with that gap, a film's efficiency would be 14.6%. That is as uncertain as the absorption near the edge.", "The shift exceeds the gap that it corrects, so the strength of the absorption near the edge is uncertain. Local fields would lower the index and the absorption most for light polarised perpendicular to its layers. In our tests on four layered semiconductors, that index less the one within the layers was 0.2 to 0.6 too high, so a large birefringence may be half the real one, and a small one many times too small or of the wrong sign. If p, d or f levels of Au form a band edge, spin–orbit coupling mixes them, which can brighten a weak or forbidden transition, though not one that parity forbids, and can shrink the spread between polarisations.", "In hindsight, the test on AgO probably shows no error of HSE06's.", "The remaining notes are on the crystal's structure and ground state.", "The crystal's relaxation moved far from the starting structure."]}, "run_times": {"this_property": ["HSE06 single point with band energies (8 atoms, 75 k-points, bands at 5 k-points): 24 s on 16 vCPUs (Intel Xeon).", "r²SCAN+rVV10 single point with independent-particle optics (8 atoms, 192 k-points, 79 bands, k·p interpolation between the k-points): 58 s on 4 vCPUs (Intel Xeon).", "r²SCAN+rVV10 single point with independent-particle optics (8 atoms, 192 k-points, 1 k-point for the optics, 13 empty bands): 29 s on 4 vCPUs (Intel Xeon).", "Together these used 12 vCPU-minutes."]}}